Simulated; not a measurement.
{"material": "amorphous SiO₂/largely crystalline HfO₂ with an oxide layer of 75% Ag and 25% C", "family": "dipole layers between amorphous silica and largely crystalline hafnia", "design": {"dopant": "C", "codopant": "Ag", "share": 75}, "added_cations_1e14_per_cm2": {"Ag": 5.44, "C": 1.81}, "method": "Learned potentials made this structure. NEP89 quenched the two films, and PET-MAD relaxed them, and then, with every mass set to 25 u, melted the middle of the stack at 5000 K, held it at 3200 K for 4.5 ps, cooled it to 1400 K in 9 ps and then to 100 K, and relaxed it. r²SCAN at 500 eV (PAW, Γ point, dipole correction) then relaxed it for up to 12 steps, towards 0.12 eV/Å. Atoms tagged 0 stayed where the potentials put them, and those tagged 2 moved as one body. The undoped stacks' and crystalline oxides' values were calculated beforehand in the DFT code, with the same PAW files. A threshold shift is the vacuum step of a blank, which is the same stack with a layer of HfO₂, less this stack's. In trials with C alone, no chain of bonds joined the silica to the hafnia in 12 of 16 cells. The shift of such a cell is that of two separate faces with the oxide between them, and not of a bonded gate stack. About half of the carbon was free CO₂.", "check_against_measurements": "This method missed its check: for six elements, differences between mean shifts were 0.32 V off, where 0.25 was allowed and predicting no change gives 0.44. That supports a large change's direction, and not its size. The other quantities are unchecked. No measured shift was compared for Ag. No measured shift was compared for C.", "limits": "There is no silicon channel, gate metal or fixed charge, and the layer was put at the interface by hand. The potentials have no explicit long-range electrostatics. PET-MAD's energies favour large dipoles more than r²SCAN's do, so it probably exaggerates differences between layers. The slab's free faces can set its gap. The melt's height is fixed by an assumed volume for each oxide, which the added thickness mostly repeats.", "note": "This is one small glass. Its step scatters from glass to glass by 0.6 to 1.2 V, depending on the layer, so only the mean of many is a prediction. A state's shares are as the DFT code divides it among the atoms, and another division would give other shares.", "zero_of_the_shifts": "The blank only adds HfO₂ to HfO₂, which should shift nothing, yet its vacuum step lies 0.26 ± 0.05 V from that of the stack with no layer, for an unknown cause. So the zero of these shifts is unsure by about that much, and those from the blank were mostly more negative than the measured ones.", "threshold_shift_of_all_cells_V": {"mean": -0.906, "standard_error": 0.093, "cells": 125, "mean_from_the_stack_with_no_layer": -0.631}, "left_out_of_the_mean_because": "the gap was under 0.2 eV", "r2SCAN": {"vacuum_step_hafnia_less_silica_eV": 0.362, "slab_gap_eV": 0.053, "highest_filled_state_shares": {"O": 0.94, "Si": 0.0, "Hf": 0.04, "C": 0.0, "Ag": 0.02}, "lowest_empty_state_shares": {"O": 0.41, "Si": 0.01, "Hf": 0.02, "C": 0.0, "Ag": 0.55}, "threshold_shift_V": -1.507, "largest_force_left_eV_per_angstrom": 3.089, "dopants": {"Ag": {"effective_coordination_number": 2.11, "oxygen_bond_angstrom": 2.236, "share_of_its_oxygens_on_Si": 0.45, "share_of_its_oxygens_on_Hf": 0.64}, "C": {"effective_coordination_number": 2.45, "oxygen_bond_angstrom": 1.236, "share_of_its_oxygens_on_Si": 0.0, "share_of_its_oxygens_on_Hf": 0.6}}, "Si_O_Si_bridges": 43, "oxygens_on_one_Si": 10, "O_O_bonds": 0}, "structure_from_the_learned_potentials": {"cell_angstrom": [10.5, 10.5, 29.0], "elements": "O O O O O O O O O Si O O Si Si O Si Si Si O O O O O O O Si O O O O O Si O O O O O O O O O O Si Si Si O Si O O O Si O O O Si Si O O Si Si Si O Si O Si Si O O Si O Si Si O Hf O O Hf Hf Hf O O Hf Hf O O O O Hf O O O O Hf Hf Hf Hf Hf O O O O Hf Hf O O O Hf O Hf O O O Hf Hf O O Hf O O Hf O Hf O O O Hf Hf O O O O O O Hf O O O O O O O O O O C O O O Ag O Ag O O O C Ag Ag Ag Ag", "tags": "011011101101010001010010001001110010000111001101111111010001000001001111211122121221111211221111112221122222122211212222221212211111221222121111111111111111111", "positions_angstrom": [[2.528, 2.356, 7.811], [4.112, 7.084, 13.208], [0.222, 4.312, 11.98], [9.384, 2.866, 5.538], [3.585, 2.68, 16.741], [2.916, 4.174, 11.758], [0.903, 6.783, 18.536], [5.701, 1.542, 8.197], [4.545, 1.947, 10.534], [2.352, 8.507, 9.656], [9.777, 0.232, 5.808], [2.523, 7.793, 11.103], [1.121, 2.605, 8.585], [9.427, 5.242, 11.508], [4.651, 5.591, 5.269], [5.046, 5.304, 8.423], [5.757, 1.38, 6.584], [10.417, 0.113, 9.439], [10.267, 6.33, 7.624], [8.026, 4.437, 11.67], [6.161, 8.542, 7.926], [0.676, 4.146, 8.429], [6.445, 8.138, 13.112], [8.3, 8.687, 6.257], [2.06, 7.514, 8.409], [2.782, 2.344, 6.193], [4.482, 9.883, 12.65], [6.246, 7.569, 5.483], [6.214, 5.723, 7.391], [9.241, 0.232, 10.603], [1.111, 9.554, 9.772], [2.63, 7.477, 12.704], [2.756, 3.814, 5.505], [6.211, 10.37, 6.109], [7.181, 1.961, 10.166], [10.495, 1.789, 7.744], [9.468, 9.701, 8.263], [2.093, 6.323, 6.1], [4.251, 1.66, 5.971], [3.801, 9.108, 9.199], [0.801, 1.564, 9.827], [5.9, 8.639, 10.595], [6.706, 8.83, 6.429], [8.045, 3.649, 6.125], [5.842, 9.279, 12.087], [5.918, 3.101, 12.645], [3.29, 5.213, 6.087], [6.011, 5.675, 14.255], [9.425, 6.548, 12.423], [4.826, 6.649, 9.299], [6.93, 4.725, 15.203], [5.578, 4.012, 9.262], [8.408, 2.001, 12.443], [7.036, 10.405, 11.97], [1.117, 7.121, 7.138], [7.486, 3.371, 12.735], [1.428, 1.684, 5.544], [7.371, 4.934, 5.297], [9.78, 4.975, 8.39], [1.673, 4.597, 12.711], [6.162, 5.963, 5.786], [6.855, 2.518, 6.148], [9.676, 9.382, 6.692], [8.59, 4.231, 7.565], [10.389, 1.69, 6.112], [5.191, 8.244, 9.208], [3.717, 4.89, 7.618], [0.492, 8.458, 6.447], [7.939, 1.015, 11.22], [9.44, 5.433, 9.885], [5.716, 2.407, 9.552], [5.48, 7.203, 14.085], [3.527, 9.192, 23.731], [0.365, 4.748, 18.032], [6.154, 3.573, 16.058], [3.691, 5.45, 19.877], [1.778, 2.792, 23.301], [1.778, 8.04, 23.299], [1.692, 3.049, 15.96], [7.03, 6.751, 23.668], [0.705, 2.523, 17.802], [3.527, 5.376, 22.2], [5.278, 8.04, 23.3], [1.691, 9.836, 17.958], [7.751, 8.924, 17.636], [5.465, 5.547, 17.907], [5.076, 2.905, 19.138], [0.031, 0.127, 22.2], [0.05, 4.323, 16.063], [0.193, 4.057, 19.886], [0.026, 3.942, 23.724], [5.277, 9.507, 21.911], [2.914, 0.146, 13.813], [5.966, 9.192, 16.947], [5.177, 6.763, 19.635], [9.954, 2.217, 19.335], [4.012, 4.236, 18.232], [6.945, 5.852, 19.98], [0.029, 6.753, 23.667], [3.529, 1.502, 23.673], [1.778, 4.256, 21.909], [8.644, 9.884, 19.191], [3.966, 2.591, 12.294], [8.78, 9.511, 21.907], [1.78, 1.529, 21.719], [8.781, 6.782, 21.713], [8.778, 2.79, 23.294], [0.029, 9.194, 23.725], [5.185, 1.007, 19.617], [7.025, 3.94, 23.72], [5.275, 1.528, 21.713], [7.029, 1.501, 23.664], [7.54, 5.151, 18.186], [5.275, 1.792, 15.976], [5.278, 6.779, 21.716], [1.544, 1.109, 15.157], [5.276, 2.79, 23.294], [8.777, 4.259, 21.906], [8.784, 1.531, 21.711], [0.027, 5.376, 22.199], [1.78, 6.778, 21.716], [7.028, 0.124, 22.198], [10.281, 0.348, 20.058], [3.528, 3.943, 23.727], [5.057, 8.367, 18.55], [7.027, 5.376, 22.199], [3.528, 0.125, 22.205], [7.921, 3.875, 14.213], [2.096, 8.741, 13.579], [8.853, 0.955, 18.043], [9.899, 8.219, 19.326], [3.582, 0.196, 20.119], [1.781, 9.504, 21.907], [8.779, 8.043, 23.296], [8.586, 3.586, 18.461], [3.528, 6.751, 23.671], [0.028, 1.501, 23.671], [5.276, 4.257, 21.905], [4.214, 1.661, 14.26], [7.028, 9.192, 23.724], [6.974, 0.05, 20.062], [3.261, 9.64, 16.268], [2.385, 1.273, 12.39], [6.313, 0.153, 15.432], [10.218, 7.165, 18.764], [9.304, 6.286, 18.333], [1.694, 6.199, 13.027], [5.259, 0.554, 17.622], [9.88, 5.728, 14.515], [5.382, 7.901, 15.518], [9.03, 8.668, 12.304], [2.252, 4.688, 17.369], [7.772, 5.621, 16.228], [1.929, 3.761, 14.074], [2.476, 9.746, 17.132], [10.038, 0.7, 16.244], [0.064, 8.972, 14.486], [8.163, 10.108, 14.549], [10.391, 1.011, 13.344]]}, "structure_after_r2SCAN": {"cell_angstrom": [10.5, 10.5, 29.0], "elements": "O O O O O O O O O Si O O Si Si O Si Si Si O O O O O O O Si O O O O O Si O O O O O O O O O O Si Si Si O Si O O O Si O O O Si Si O O Si Si Si O Si O Si Si O O Si O Si Si O Hf O O Hf Hf Hf O O Hf Hf O O O O Hf O O O O Hf Hf Hf Hf Hf O O O O Hf Hf O O O Hf O Hf O O O Hf Hf O O Hf O O Hf O Hf O O O Hf Hf O O O O O O Hf O O O O O O O O O O C O O O Ag O Ag O O O C Ag Ag Ag Ag", "tags": "011011101101010001010010001001110010000111001101111111010001000001001111211122121221111211221111112221122222122211212222221212211111221222121111111111111111111", "positions_angstrom": [[2.528, 2.356, 7.811], [4.09, 7.065, 13.151], [0.153, 4.3, 11.933], [9.384, 2.866, 5.538], [3.664, 2.901, 16.552], [2.836, 4.181, 11.434], [0.563, 6.956, 17.473], [5.701, 1.542, 8.197], [4.574, 1.972, 10.575], [2.364, 8.548, 9.611], [9.777, 0.232, 5.808], [2.557, 7.843, 11.055], [1.121, 2.605, 8.585], [9.365, 5.253, 11.46], [4.651, 5.591, 5.269], [5.046, 5.304, 8.423], [5.757, 1.38, 6.584], [10.42, 0.133, 9.423], [10.267, 6.33, 7.624], [7.965, 4.438, 11.583], [6.161, 8.542, 7.926], [0.676, 4.146, 8.429], [6.481, 8.093, 12.964], [8.3, 8.687, 6.257], [2.06, 7.514, 8.409], [2.782, 2.344, 6.193], [4.527, 9.859, 12.632], [6.246, 7.569, 5.483], [6.214, 5.723, 7.391], [9.267, 0.263, 10.6], [1.135, 9.597, 9.723], [2.616, 7.483, 12.636], [2.756, 3.814, 5.505], [6.211, 10.37, 6.109], [7.178, 1.965, 10.171], [10.495, 1.789, 7.744], [9.468, 9.701, 8.263], [2.093, 6.323, 6.1], [4.251, 1.66, 5.971], [3.805, 9.135, 9.128], [0.798, 1.593, 9.836], [5.912, 8.72, 10.522], [6.706, 8.83, 6.429], [8.045, 3.649, 6.125], [5.889, 9.3, 12.024], [5.89, 3.118, 12.737], [3.29, 5.213, 6.087], [6.099, 5.759, 14.165], [9.378, 6.584, 12.329], [4.829, 6.654, 9.302], [7.059, 4.855, 15.088], [5.586, 4.013, 9.256], [8.399, 2.024, 12.435], [7.115, 10.389, 11.979], [1.117, 7.121, 7.138], [7.464, 3.396, 12.69], [1.428, 1.684, 5.544], [7.371, 4.934, 5.297], [9.78, 4.975, 8.39], [1.673, 4.61, 12.472], [6.162, 5.963, 5.786], [6.855, 2.518, 6.148], [9.676, 9.382, 6.692], [8.59, 4.231, 7.565], [10.389, 1.69, 6.112], [5.178, 8.248, 9.178], [3.717, 4.89, 7.618], [0.492, 8.458, 6.447], [7.964, 1.024, 11.204], [9.412, 5.462, 9.858], [5.715, 2.409, 9.549], [5.485, 7.249, 13.97], [3.581, 9.584, 23.364], [0.085, 4.857, 17.565], [6.233, 3.746, 15.944], [3.66, 5.726, 19.602], [1.832, 3.184, 22.933], [1.833, 8.433, 22.931], [1.791, 3.169, 15.73], [7.084, 7.144, 23.3], [0.733, 2.509, 17.448], [3.581, 5.769, 21.833], [5.332, 8.432, 22.932], [2.017, 9.646, 18.0], [7.705, 9.104, 17.432], [5.213, 5.829, 17.506], [5.536, 3.424, 18.58], [0.086, 0.519, 21.833], [0.091, 4.287, 15.607], [0.4, 4.16, 19.41], [0.08, 4.334, 23.357], [5.331, 9.899, 21.544], [2.942, 0.097, 13.683], [5.968, 9.402, 16.689], [5.146, 7.028, 19.277], [10.006, 2.403, 19.139], [3.871, 4.522, 17.988], [6.822, 5.958, 19.595], [0.083, 7.145, 23.3], [3.584, 1.894, 23.306], [1.833, 4.648, 21.542], [8.708, 9.996, 18.964], [3.87, 2.672, 12.272], [8.835, 9.903, 21.54], [1.834, 1.922, 21.352], [8.836, 7.174, 21.346], [8.832, 3.182, 22.926], [0.083, 9.586, 23.358], [5.361, 1.495, 19.285], [7.08, 4.332, 23.353], [5.329, 1.92, 21.346], [7.084, 1.893, 23.297], [7.132, 4.83, 17.986], [5.336, 1.957, 15.741], [5.332, 7.171, 21.348], [1.498, 1.135, 14.985], [5.331, 3.183, 22.927], [8.832, 4.651, 21.538], [8.838, 1.923, 21.344], [0.082, 5.768, 21.831], [1.835, 7.17, 21.348], [7.083, 0.516, 21.831], [10.344, 0.524, 19.717], [3.582, 4.335, 23.359], [4.961, 8.629, 18.217], [7.081, 5.768, 21.831], [3.582, 0.517, 21.837], [8.004, 3.956, 14.114], [2.034, 8.728, 13.516], [8.994, 0.982, 17.643], [9.931, 8.359, 18.807], [3.7, 0.786, 19.706], [1.835, 9.897, 21.54], [8.834, 8.435, 22.928], [8.699, 3.616, 18.136], [3.582, 7.143, 23.303], [0.083, 1.893, 23.303], [5.33, 4.649, 21.537], [4.114, 1.683, 14.187], [7.083, 9.584, 23.357], [7.071, 0.426, 19.696], [3.335, 9.792, 16.079], [2.404, 1.236, 12.27], [6.379, 0.349, 15.145], [10.001, 7.245, 18.218], [9.111, 6.249, 18.401], [1.684, 6.183, 12.872], [5.316, 0.79, 17.352], [9.906, 5.976, 14.389], [5.388, 8.039, 15.34], [8.929, 8.655, 12.579], [2.116, 4.79, 17.08], [7.846, 5.65, 16.236], [2.143, 3.701, 13.75], [2.697, 9.729, 17.077], [10.409, 0.82, 16.25], [0.145, 8.897, 14.778], [8.415, 10.425, 14.793], [10.498, 1.425, 13.196]]}, "run_times": ["melt and quench of 2 cells with the learned potential PET-MAD, 64 runs (159 atoms): 2,135 to 7,452 s each on 4 vCPUs (AMD EPYC, Intel Xeon).", "r²SCAN relaxation, 126 runs (159 atoms): 114 to 886 s each on 16 vCPUs (AMD EPYC, Intel Xeon).", "HSE06 single point, 4 runs (159 atoms): 567 to 666 s each on 16 vCPUs (AMD EPYC, Intel Xeon)."]}